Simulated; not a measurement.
{"formula": "HfCrAs2", "space_group": "P-3m1", "property": "optical response and colour of a metal", "method": {"name": "r²SCAN", "program": "dft", "known_error": "In our tests on 21 metals, its reflectance near 633 nm missed the measured one by 4 percentage points in the median, but by 19 to 28 in copper, TiN and AuAl₂, and in an earlier test by 38 in VN."}, "notes": ["The spectrum is that of independent particles, without local fields or spin–orbit coupling. The free electrons' damping isn't calculated, but taken as 0.1 eV. The transitions between bands are smeared by 0.1 eV, and their lifetimes, which would smooth peaks and dips, are left out.", "A reflectance is a flat surface's at normal incidence, and the colour is that of its mirror reflection in daylight. They and ε are means over polarisations. The film is free-standing and has that mean ε, and the sunlight is AM1.5G. The sphere is far smaller than the wavelength, and a value for a range is a mean over photon energy.", "These are the figures of the magnetic order that is given, and can change much with that order. The plasma energy and colour can be far off if the moments are false.", "The lowest plasmon is taken as the first energy at which ε₁ rises through zero with an ε₂ under 2, or under 5 if that zero is sharp. The strongest peak of energy loss can lie far higher. Over 8 eV ε₁ often grazes zero, so the plasmon can be many eV wide, and another zero could have counted. Its energy hasn't been tested against measurement.", "The remaining notes are on the crystal's structure and ground state.", "r²SCAN can give a metal moments that are too large, or that the real one lacks, and can choose the wrong order."], "structure": {"cell": {"a": 3.708, "c": 6.211}, "sites": [["Hf", "1a", 0, 0, 0], ["Cr", "1b", 0, 0, 0.5], ["As", "2d", "1/3", "2/3", 0.2709]], "relaxed_in": "r²SCAN", "starting_structure": "a guess, made by putting other elements into another crystal's structure, and relaxing or resizing it with learned potentials"}, "values": {"unscreened_plasma_energy_of_free_electrons_eV": 3.0, "least_unscreened_plasma_energy_over_polarisations_eV": 2.26, "polarisation_of_plasmon_and_onset": "across c", "lowest_plasmon_eV": 19.1, "interband_onset_eV": null, "reflectance_percent": {"450 nm": 42, "550 nm": 39, "633 nm": 44, "650 nm": 45}, "permittivity_at_633_nm": {"ε1": 1.5, "ε2": 12}, "interband_ε2": {"0.5 eV": 47, "0.75 eV": 31, "1 eV": 27, "1.25 eV": 33, "1.5 eV": 20, "2 eV": 12, "3 eV": 12, "5 eV": 9.4}, "colour_CIELAB": {"L*": 70, "a*": 4, "b*": -1, "C*": 4}, "sunlight_absorbed_by_an_opaque_piece_percent": 50, "daylight_through_a_10_nm_film_percent": 37, "width_of_hyperbolic_range_eV": 0.0, "absorption_of_a_small_sphere_in_water_um2_per_um3": {"400 to 700 nm": 16, "700 to 1350 nm": 6.2}, "mean_interband_ε2_from_800_to_2500_nm": 30}, "ground_state": {"method": "r²SCAN", "program": "dft", "energy_above_hull_meV_per_atom": 0, "magnetic_order": "antiferromagnetic"}, "notes_on_the_results": {"notes": ["The free electrons' plasma energy is 3.00 eV (3.3 across c and 2.3 along c). The plasmon is given for light polarised across c, where the crystal conducts best. That polarisation's ε₁ first rises through zero at 0.75 eV, but with an ε₂ of 28 that is too damped to count as a plasmon. The lowest zero that is sharp, or has little loss, is the plasmon at 19.10 eV.", "For light polarised across c, the ε₂ of the transitions between bands is already over 1 at 0.3 eV, the lowest energy that is looked at, so no onset is given. A clear window, in which it stays under 1 just above the plasmon, is looked for only where the plasmon lies under 5 eV.", "The absorption of a small sphere of it in water has no strong, clear peak between 0.5 and 5 eV, but rises to 40 μm² per μm³ by 5 eV. The sphere's plasmon needs ε₁ near −3.5 and a small ε₂.", "From 5.06 eV to 6.37 eV, ε₁ is negative for one polarisation and positive for another, and that is the widest of several such stretches. But to count as hyperbolic it has to be larger in size than ε₂ in both, and no such range is 0.05 eV wide. Within that stretch it comes nearest at 5.48 eV, where ε is 1.7 + 8.8i across c and −1.2 + 8.9i along c."]}, "run_times": {"this_property": ["r²SCAN single point with independent-particle optics (8 atoms, 1,800 k-points, 135 bands, k·p interpolation between the k-points, spin-polarised): 2.2 min on 16 vCPUs (AMD EPYC)."]}}